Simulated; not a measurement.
{"material": "Cr(110) on Ta-ended TaN(0001) (tungsten carbide structure)", "family": "metal films on conducting carbides and nitrides", "design": {"metal": "Cr(110)", "substrate": "theta-TaN(0001):Ta"}, "interface": "Cr(110) on Ta-ended TaN(0001) (tungsten carbide structure)", "metal_structure": "bcc", "model": "A clean film on a clean face, at 0 K. It is strained to a common cell with at least six of its atoms to a layer, and never to a smaller one or a multiple of that, even where the two lattices match, so it usually meets the face at many different sites. The work of adhesion is the work to part them, or twice the metal's surface energy if that is less. The contact angle follows from it by the Young–Dupré equation.", "method": "r²SCAN+rVV10 with PAW at 450 eV, in our DFT code. The learned potential PET-MAD searched for the face's reconstruction and the film's placing, and DFT relaxed the lowest that it found, with the ceramic's lower half held and the film's outer layers rigid. There is no dipole correction. Each material's crystal and surface energy, and an insulator's band edges, were calculated once beforehand, and aren't among this design's timed runs.", "check_against_measurements": {"summary": "The work of adhesion was compared with published wetting, mostly read at second hand (Samsonov 1980, Xiao 1996, Nicholas 1998, Frage 2002, and others). Nearly all is of liquid drops, whose works were divided by 0.78, the median ratio of the liquids' measured tensions to the calculated surface energies. Only six pairs on these crystals were scored, too few for a verdict. Changes between Ag, Cu, Co and Ni on TiN were 0.89 J/m² off, against 1.68 for predicting none. The one change of substrate was 2.7 J/m² off, against a single doubtful angle for Co on ZrN, so the least change is supported only for a change of metal. On TiN and TiC, Ag, Cu, Co and Sn came out 0.5 to 1.2 J/m² too high. Pairs that reacted in the laboratory or were disputed were left out, though some are allowed here, such as Co on TiC. The angle was not scored, and the height is unchecked. Those six are all on the rock salt structure. Two that were found later, Cu on Mo₂C and Ag on Ti₂SnC, were missed by 0.1 and 0.2 J/m². The second was calculated to wet fully, so its value is just twice silver's surface energy. The other structures are unchecked, as are films of Sb, Bi and compounds.", "properties": {"work of adhesion": {"bar": "missed, with an error in a change of 1.30 J/m² where at most 0.45 was allowed, on 4 independent changes where 8 were needed", "least_change_taken_as_resolved": "1.5 J/m²"}}}, "warnings": ["This face's ending names its highest atoms, or an ionic crystal's highest cation, which needn't make up its whole outer plane.", "This method makes chromium far too magnetic, with 2.4 to 2.8 μB inside test films and a lattice constant of 2.945 Å in our DFT code, and 2.7 μB and 2.950 Å for the crystal in VASP, against a measured 0.62 μB and 2.884 Å (as quoted by Harris-Lee et al. 2021, arXiv:2103.02532). Held nonmagnetic, in cells of other strains, its surface energy was a quarter higher, and its work to part about 0.1 J/m² higher on three oxides and 1.0 higher on one nitride. So its values needn't be real chromium's.", "The pair was screened for reactions by a potential with no spin, which can miss this metal's."], "work_of_adhesion_J_per_m2": 5.14, "work_to_part_J_per_m2": 5.14, "work_to_part_before_sides_relax_J_per_m2": 5.24, "work_to_part_by_PET_MAD_J_per_m2": 6.61, "given_back_as_sides_relax_J_per_m2": {"film": 0.07, "ceramic": 0.03}, "contact_angle_degrees": 50, "metal_surface_energy_J_per_m2": 3.13, "ceramic_surface_energy_mean_of_both_faces_J_per_m2": 4.51, "first_layer_above_highest_ceramic_atom_angstrom": 2.41, "first_layer_to_nearest_ceramic_atom": {"Cr–Ta": {"least_angstrom": 2.59, "mean_angstrom": 2.69, "film_atoms": 12, "film_atoms_near_the_least": 12, "near_means_within_angstrom": 0.35}, "Cr–N": {"least_angstrom": 3.85, "mean_angstrom": 4.01, "film_atoms": 12, "film_atoms_near_the_least": 12, "near_means_within_angstrom": 0.35}}, "in_the_top_angstrom_of_a_cell_of_the_bare_face": "1 Ta", "area_angstrom2": 74.3, "film_principal_strains": [0.0153, -0.0052], "angle_as_laid_between_film_shortest_in_plane_bond_and_face_shortest_repeat_degrees": 19.1, "k_mesh": [5, 2, 1], "crystals": ["TaN is indexed in P-6m2, with a = 2.930 Å, c = 2.880 Å, as DFT relaxed it. It started from the Crystallography Open Database's entry 1538016, which PET-MAD relaxed first."], "structure_relaxed_by_PET_MAD": {"cell_angstrom": [[4.395, -2.537, 0.0], [7.325, 12.686, 0.0], [0.0, 0.0, 26.143]], "elements": ["Ta", "Ta", "Ta", "Ta", "Ta", "Ta", "Ta", "Ta", "Ta", "Ta", "N", "N", "N", "N", "N", "N", "N", "N", "N", "N", "Ta", "Ta", "Ta", "Ta", "Ta", "Ta", "Ta", "Ta", "Ta", "Ta", "N", "N", "N", "N", "N", "N", "N", "N", "N", "N", "Ta", "Ta", "Ta", "Ta", "Ta", "Ta", "Ta", "Ta", "Ta", "Ta", "N", "N", "N", "N", "N", "N", "N", "N", "N", "N", "Cr", "Cr", "Cr", "Cr", "Cr", "Cr", "Cr", "Cr", "Cr", "Cr", "Cr", "Cr", "Cr", "Cr", "Cr", "Cr", "Cr", "Cr", "Cr", "Cr", "Cr", "Cr", "Cr", "Cr", "Cr", "Cr", "Cr", "Cr", "Cr", "Cr", "Cr", "Cr", "Cr", "Cr", "Cr", "Cr", "Cr", "Cr", "Cr", "Cr", "Cr", "Cr", "Cr", "Cr", "Cr", "Cr", "Cr", "Cr"], "positions_angstrom": [[5.874, 10.149, 12.415], [8.821, 10.113, 12.4], [4.394, 7.671, 12.405], [7.285, 7.61, 12.354], [2.962, 5.038, 12.4], [5.863, 5.039, 12.415], [1.425, 2.536, 12.354], [4.409, 2.537, 12.415], [0.004, -0.036, 12.415], [2.929, 0.059, 12.405], [7.312, 5.92, 10.922], [5.851, 8.474, 10.917], [5.874, 3.376, 10.937], [4.399, 5.927, 10.955], [4.386, 0.862, 10.917], [2.924, 3.368, 10.927], [10.258, 11.002, 10.955], [1.452, 0.845, 10.922], [8.784, 8.443, 10.927], [7.339, 10.988, 10.937], [5.86, 10.152, 9.496], [8.792, 10.15, 9.5], [4.392, 7.612, 9.497], [7.322, 7.612, 9.483], [2.932, 5.075, 9.5], [5.859, 5.074, 9.5], [1.463, 2.538, 9.483], [4.395, 2.54, 9.496], [-0.001, -0.0, 9.5], [2.928, -0.0, 9.497], [7.325, 5.92, 8.089], [5.86, 8.458, 8.089], [5.86, 3.383, 8.089], [4.395, 5.92, 8.089], [4.395, 0.846, 8.089], [2.93, 3.383, 8.089], [2.93, -1.692, 8.089], [1.465, 0.846, 8.089], [8.79, 8.458, 8.089], [7.325, 10.995, 8.089], [5.86, 10.149, 6.539], [8.79, 10.149, 6.539], [4.395, 7.612, 6.539], [7.325, 7.612, 6.539], [2.93, 5.074, 6.539], [5.86, 5.074, 6.539], [1.465, 2.537, 6.539], [4.395, 2.537, 6.539], [0.0, -0.0, 6.539], [2.93, -0.0, 6.539], [7.326, 5.921, 5.5], [5.861, 8.458, 5.5], [5.861, 3.384, 5.5], [4.396, 5.921, 5.5], [4.396, 0.846, 5.5], [2.931, 3.384, 5.5], [2.931, -1.691, 5.5], [1.466, 0.846, 5.5], [8.79, 8.458, 5.5], [7.326, 10.995, 5.5], [12.308, 11.053, 14.692], [12.393, 8.05, 14.731], [16.452, 11.33, 14.653], [15.896, 17.033, 14.743], [16.115, 14.266, 14.714], [20.142, 17.665, 14.658], [14.431, 9.421, 14.743], [10.255, 9.191, 14.714], [14.282, 12.59, 14.658], [18.168, 16.128, 14.692], [13.858, 15.662, 14.731], [17.917, 18.942, 14.653], [14.349, 11.098, 16.62], [14.575, 8.128, 16.616], [14.073, 14.083, 16.638], [18.007, 17.489, 16.592], [18.208, 14.526, 16.632], [17.723, 20.412, 16.623], [12.349, 9.452, 16.632], [19.933, 19.158, 16.638], [12.147, 12.414, 16.592], [16.04, 15.74, 16.616], [16.259, 12.8, 16.623], [15.814, 18.71, 16.62], [12.246, 10.905, 18.56], [12.49, 7.944, 18.56], [16.396, 11.328, 18.56], [15.908, 17.248, 18.56], [16.152, 14.288, 18.56], [20.059, 17.671, 18.56], [14.443, 9.636, 18.561], [10.293, 9.213, 18.561], [14.199, 12.596, 18.561], [18.106, 15.979, 18.561], [13.955, 15.556, 18.561], [17.861, 18.939, 18.561], [14.321, 11.116, 20.643], [14.565, 8.156, 20.643], [14.077, 14.076, 20.643], [17.984, 17.459, 20.643], [18.228, 14.499, 20.643], [17.739, 20.42, 20.643], [12.368, 9.424, 20.643], [19.937, 19.151, 20.643], [12.124, 12.385, 20.643], [16.03, 15.768, 20.643], [16.274, 12.808, 20.643], [15.786, 18.728, 20.643]]}, "structure_relaxed_by_DFT": {"cell_angstrom": [[4.395, -2.537, 0.0], [7.325, 12.686, 0.0], [0.0, 0.0, 26.143]], "elements": ["Ta", "Ta", "Ta", "Ta", "Ta", "Ta", "Ta", "Ta", "Ta", "Ta", "N", "N", "N", "N", "N", "N", "N", "N", "N", "N", "Ta", "Ta", "Ta", "Ta", "Ta", "Ta", "Ta", "Ta", "Ta", "Ta", "N", "N", "N", "N", "N", "N", "N", "N", "N", "N", "Ta", "Ta", "Ta", "Ta", "Ta", "Ta", "Ta", "Ta", "Ta", "Ta", "N", "N", "N", "N", "N", "N", "N", "N", "N", "N", "Cr", "Cr", "Cr", "Cr", "Cr", "Cr", "Cr", "Cr", "Cr", "Cr", "Cr", "Cr", "Cr", "Cr", "Cr", "Cr", "Cr", "Cr", "Cr", "Cr", "Cr", "Cr", "Cr", "Cr", "Cr", "Cr", "Cr", "Cr", "Cr", "Cr", "Cr", "Cr", "Cr", "Cr", "Cr", "Cr", "Cr", "Cr", "Cr", "Cr", "Cr", "Cr", "Cr", "Cr", "Cr", "Cr", "Cr", "Cr"], "positions_angstrom": [[5.876, 10.144, 12.384], [8.819, 10.14, 12.374], [4.411, 7.67, 12.381], [7.296, 7.622, 12.349], [2.959, 5.066, 12.374], [5.871, 5.04, 12.376], [1.436, 2.548, 12.349], [4.411, 2.532, 12.384], [0.011, -0.034, 12.376], [2.946, 0.058, 12.381], [7.322, 5.924, 10.916], [5.864, 8.468, 10.913], [5.873, 3.373, 10.92], [4.408, 5.923, 10.935], [4.399, 0.856, 10.913], [2.932, 3.377, 10.919], [10.267, 10.998, 10.935], [1.462, 0.849, 10.916], [8.791, 8.452, 10.919], [7.338, 10.985, 10.92], [5.861, 10.15, 9.488], [8.792, 10.151, 9.49], [4.396, 7.613, 9.491], [7.327, 7.613, 9.48], [2.933, 5.076, 9.49], [5.864, 5.077, 9.491], [1.468, 2.539, 9.48], [4.396, 2.539, 9.488], [0.004, 0.002, 9.491], [2.931, 0.001, 9.491], [7.325, 5.92, 8.089], [5.86, 8.458, 8.089], [5.86, 3.383, 8.089], [4.395, 5.92, 8.089], [4.395, 0.846, 8.089], [2.93, 3.383, 8.089], [2.93, -1.692, 8.089], [1.465, 0.846, 8.089], [8.79, 8.458, 8.089], [7.325, 10.995, 8.089], [5.86, 10.149, 6.539], [8.79, 10.149, 6.539], [4.395, 7.612, 6.539], [7.325, 7.612, 6.539], [2.93, 5.074, 6.539], [5.86, 5.074, 6.539], [1.465, 2.537, 6.539], [4.395, 2.537, 6.539], [0.0, -0.0, 6.539], [2.93, -0.0, 6.539], [7.326, 5.921, 5.5], [5.861, 8.458, 5.5], [5.861, 3.384, 5.5], [4.396, 5.921, 5.5], [4.396, 0.846, 5.5], [2.931, 3.384, 5.5], [2.931, -1.691, 5.5], [1.466, 0.846, 5.5], [8.79, 8.458, 5.5], [7.326, 10.995, 5.5], [12.267, 10.974, 14.794], [12.319, 7.961, 14.809], [16.339, 11.251, 14.752], [15.8, 17.104, 14.844], [16.061, 14.306, 14.779], [20.076, 17.665, 14.775], [14.336, 9.492, 14.845], [10.202, 9.231, 14.779], [14.216, 12.59, 14.775], [18.127, 16.048, 14.794], [13.784, 15.572, 14.809], [17.804, 18.863, 14.752], [14.276, 11.096, 16.89], [14.499, 8.131, 16.894], [14.008, 14.057, 16.882], [17.933, 17.442, 16.888], [18.154, 14.483, 16.894], [17.67, 20.401, 16.892], [12.294, 9.408, 16.894], [19.867, 19.132, 16.882], [12.074, 12.367, 16.888], [15.964, 15.743, 16.894], [16.205, 12.789, 16.892], [15.741, 18.708, 16.89], [12.187, 10.887, 18.976], [12.431, 7.926, 18.976], [16.337, 11.31, 18.976], [15.849, 17.23, 18.976], [16.093, 14.27, 18.976], [20.0, 17.653, 18.976], [14.384, 9.618, 18.977], [10.234, 9.195, 18.977], [14.14, 12.578, 18.977], [18.046, 15.961, 18.977], [13.896, 15.538, 18.977], [17.802, 18.921, 18.977], [14.262, 11.098, 21.059], [14.506, 8.138, 21.059], [14.018, 14.058, 21.059], [17.924, 17.441, 21.059], [18.168, 14.481, 21.059], [17.68, 20.402, 21.059], [12.309, 9.407, 21.059], [19.878, 19.133, 21.059], [12.065, 12.367, 21.059], [15.971, 15.75, 21.059], [16.215, 12.79, 21.059], [15.727, 18.71, 21.059]]}, "run_times": ["search of a film's placings with PET-MAD (108 atoms): 58 s on 16 vCPUs (AMD EPYC).", "r²SCAN+rVV10 relaxation of a slab in our DFT code (108 atoms): 557 s on 60 vCPUs (AMD EPYC).", "r²SCAN+rVV10 relaxation of a slab in our DFT code, 5 runs (48 to 60 atoms): 78 to 456 s each on 16 vCPUs (AMD EPYC)."]}